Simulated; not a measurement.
{"step": "Rh(CH2CHCH2)2(CH2CHCH)* → Rh(CH2CHCH2)2* + CH2CHCH*", "face": "RhAl(110)", "about": "Part of a network of reactions for the thermal atomic layer deposition of RhAl on itself. The slab was cut from the crystal at rev-vdW-DF2's lattice (a = 2.990 Å), and is 6.4 Å thick, with its lowest 50% of atoms held and Al and Rh outermost. In rev-vdW-DF2 it had the lowest surface energy of 8 endings of 5 low-index faces that aren't polar, each in its smallest cell, at chemical potentials midway between those of the film's equilibria with its two neighbouring solids. In rev-vdW-DF2's tests of this slab with Cl, CO and an adatom, a finer k-mesh than the energies' moved an energy of adsorption by up to 0.04 eV (2.3%), a wider cell (where the site was the same) by 0.009 eV (0.5%), and more held layers by 0.06 eV (3.7%), where the percentages are of those energies' mean size.", "method": "Plane-wave PAW DFT in our DFT code. rev-vdW-DF2 made the structures and vibrations, from starts that learned potentials proposed, and r²SCAN+rVV10, optB88-vdW and RPBE are single points on those structures. optB88-vdW is close kin to rev-vdW-DF2, so their agreement shows little, and RPBE has no dispersion, so it binds large fragments too weakly. A star marks what is adsorbed. Each fragment is alone in its cell on a clean face, where a film that grows is crowded and rough. Energies are electronic, with no zero-point energy unless they say so. The slab is Al56Rh56, with its lowest 56 atoms held, in a cell of 1.77 nm² by 25 Å, with a dipole correction. Its k-mesh is 2×2 shifted for structures and 2×2 shifted for energies, which are extrapolated from a Gaussian smearing of 0.2 eV. Each energy had a search for lower electronic states. rev-vdW-DF2's also tested for a magnet, and the other methods have spin only where it found one. Wavenumbers are with the slab held still, so by the reduced mass the stretch of a bond to one of its atoms is too low, by up to about half where that atom is much the lighter. Reactants and products are each at their lowest found, and apart, from runs that aren't among those timed here. Atoms count as bonded within 1.22 times the sum of their covalent radii plus 0.1 Å, and hollows of different stacking aren't told apart.", "search": "The learned potential PET-MAD began 32 scans, and refined the lowest, which it also tried at 24 other places. Another learned potential climbed from 32 copies of the lowest tops. DFT tried 3 of the lowest paths, and a lower one may exist. Moves between sites and conformers are taken to be faster than the step. One calculator jumped between all these structures, which is the likely cause of any warning on its trajectory's energy.", "known_errors": ["Against 15 barriers of small molecules on Ru, Rh, Ir and NiAl, derived from measurements (three are those of functionals that match molecular beams, one of them RPBE), the mean absolute error was 0.41 eV (46% of the mean size) in rev-vdW-DF2, 0.50 (55%) in r²SCAN+rVV10, 0.35 (39%) in optB88-vdW and 0.16 (18%) in RPBE. On average rev-vdW-DF2 put the 7 from the gas 0.56 eV (77%) too low, the 5 splittings on the surface 0.29 eV (31%) too low and the 3 recombinations 0.28 eV (22%) too high. In rev-vdW-DF2, 29 differences between them of over 0.2 eV (0.87 on average) were 58% off, and 86% had the right sign. So rev-vdW-DF2 missed our pass mark (0.2 eV and 25%, with differences under 50% off and 85% right in sign). RPBE met it. Trends between faces are barely tested. No measured case had a halogen, a precursor or a large ligand, or was on Mo or a silicide.", "In all 26 whole reactions that were checked against tabulated enthalpies (of metal halides, carbonyls and RuO₄), all four methods put the way from the gaseous precursor to the film too far uphill, by a mean 1.6 to 1.9 eV a molecule (47% to 57% of the mean size). Their spread doesn't show this error, and how it's shared among the steps is unknown.", "A random 162 steps were searched again on PET-MAD alone, about three times as hard and from another seed. In rev-vdW-DF2 its top was over 0.1 eV lower (about 14% of a typical barrier) in 24, and that much higher in 11. Only 10 of the lower ones were converged saddles that lead to the products, and those were at most 0.5 eV lower.", "As a test of the program alone, VASP made r²SCAN+rVV10 single points on the same structures for 1099 steps of smaller fragments without spin. Its barriers differed from our DFT code's by a mean 0.004 eV (0.6% of their mean size), and by at most 0.03."], "outcome": "The top is a saddle that was converged on DFT's forces, with a negative curvature along its mode. DFT relaxations from its two sides gave the structures before and after it. Those could stop at 0.05 eV/Å, so either may be a shelf and no true minimum.", "top_above_the_reactants_eV": {"rev-vdW-DF2": 0.5, "r²SCAN+rVV10": 0.36, "optB88-vdW": 0.48, "RPBE": 0.4, "range": "0.14 eV, 32% of their mean size (0.14 eV without RPBE)"}, "reaction_energy_eV": {"rev-vdW-DF2": -0.23, "r²SCAN+rVV10": -0.38, "optB88-vdW": -0.2, "RPBE": -0.38, "range": "0.18 eV, 61% of their mean size (0.18 eV without RPBE)", "signs": "agree"}, "rates": {"about": "By transition-state theory, at kT/h over the highest in free energy of the top and the two sides, with no tunnelling, diffusion or count of equivalent paths. Where two fragments meet, a constant is per site, and is to be multiplied by both coverages. The adsorbate's atoms vibrate harmonically on a rigid slab, with imaginary modes and those under 50 cm⁻¹ raised to that, which understates the entropy of what is loosely bound.", "°C": [200, 300, 400], "forward": {"rev-vdW-DF2_zero_point_change_to_the_top_eV": -0.08, "rev-vdW-DF2_prefactor_over_the_top_at_300_°C_per_s": "4.5e+13", "log10_rate_constant_per_s": {"rev-vdW-DF2": [9.0, 9.9, 10.5], "r²SCAN+rVV10": [10.5, 11.2, 11.6], "optB88-vdW": [9.3, 10.1, 10.7], "RPBE": [10.2, 10.9, 11.3], "range": [1.5, 1.3, 1.1], "range_without_RPBE": [1.5, 1.3, 1.1]}}, "backward": {"rev-vdW-DF2_zero_point_change_to_the_top_eV": -0.03, "rev-vdW-DF2_prefactor_over_the_top_at_300_°C_per_s": "1.5e+13", "log10_rate_constant_per_s": {"rev-vdW-DF2": [5.7, 7.0, 8.0], "r²SCAN+rVV10": [5.6, 6.9, 7.9], "optB88-vdW": [6.2, 7.5, 8.4], "RPBE": [5.2, 6.6, 7.6], "range": [1.0, 0.9, 0.8], "range_without_RPBE": [0.6, 0.6, 0.5]}}}, "in_rev-vdW-DF2": {"apart": {"Rh(CH2CHCH2)2(CH2CHCH)*": "Rh to 2 Al and 2 Rh; C to 1 Rh (×6)", "Rh(CH2CHCH2)2*": "Rh to 2 Al and 2 Rh; C to 1 Rh (×4)", "CH2CHCH*": "C to 1 Al and 1 Rh (×2); C to 1 Al"}, "along_the_path": {"before": {"eV_against_the_top_on_the_structures_mesh": -0.36, "parting_Rh1–C18_Å": 2.33, "bonded": "Rh to 2 Al and 2 Rh; C to 1 Rh (×2); C to 1 Al and 1 Rh (×2); C to 1 Al"}, "top": {"eV_against_the_top_on_the_structures_mesh": 0.0, "parting_Rh1–C18_Å": 2.98, "bonded": "Rh to 2 Al and 2 Rh; C to 1 Al and 1 Rh (×3); C to 1 Rh; C to 1 Al"}, "after": {"eV_against_the_top_on_the_structures_mesh": -0.26, "parting_Rh1–C18_Å": 4.28, "bonded": "Rh to 2 Al and 2 Rh; C to 1 Rh (×3); C to 1 Al and 1 Rh; C to 1 Al"}}, "at_the_top": {"bonds_to_the_slab_Å": {"Rh1–Al(s)": [2.44, 2.45], "Rh1–Rh(s)": [2.86, 2.92], "C7–Al(s)": [2.27], "C7–Rh(s)": [2.31], "C15–Rh(s)": [2.2], "C18–Rh(s)": [2.19], "C18–Al(s)": [2.22], "C20–Al(s)": [2.43], "C22–Rh(s)": [2.28], "C22–Al(s)": [2.34]}, "own_bonds_Å": {"Rh1–C2": 2.17, "Rh1–C5": 2.33, "C2–C5": 1.4, "C5–C7": 1.47, "Rh1–C10": 2.17, "Rh1–C13": 2.27, "C10–C13": 1.4, "C13–C15": 1.46, "C18–C20": 1.39, "C20–C22": 1.45}, "bader_charge_e": -2.27, "bader_charges_e": {"Rh1": -0.51, "C2": -0.1, "C5": -0.06, "C7": -0.4, "C10": -0.09, "C13": -0.06, "C15": -0.2, "C18": -0.59, "C20": -0.13, "C22": -0.38}, "work_function_eV": {"clean": 5.02, "with_it": 4.24}, "d_band_centre_of_the_bonded_atoms_when_clean_eV": -1.62, "largest_move_of_a_slab_atom_Å": 0.17, "wavenumbers_cm-1": "44i 72 84 91 111 119 128 134 146 163 183 217 236 261 296 316 329 378 385 403 412 469 476 527 620 674 682 692 724 746 815 859 887 900 915 937 942 959 993 1011 1018 1033 1096 1106 1147 1180 1189 1215 1227 1228 1317 1339 1356 1388 1391 1404 1470 1482 2628 2747 2821 2830 2940 2969 2997 3008 3013 3025 3026 3032 3100 3116", "structure_Å": "Rh1 0.00 0.00 1.90; C2 -0.44 1.32 3.56; H3 0.54 1.71 3.86; H4 -1.00 0.81 4.33; C5 -1.14 1.94 2.52; H6 -2.23 1.80 2.51; C7 -0.65 3.09 1.74; H8 -1.24 4.00 2.01; H9 0.41 3.31 2.00; C10 0.50 -1.28 3.58; H11 -0.17 -2.15 3.57; H12 0.52 -0.72 4.51; C13 1.64 -1.30 2.76; H14 2.45 -0.58 2.94; C15 1.99 -2.46 1.94; H16 3.06 -2.71 2.07; H17 1.43 -3.36 2.24; C18 -2.82 -0.92 1.65; H19 -3.14 -0.09 2.29; C20 -3.00 -2.16 2.27; H21 -3.61 -2.20 3.18; C22 -2.41 -3.40 1.82; H23 -1.28 -3.40 1.87; H24 -2.80 -4.30 2.33; Al(s) -1.27 -0.97 0.05; Al(s) 1.32 0.79 -0.01; Rh(s) -1.13 1.74 -0.07; Rh(s) 1.25 -1.80 -0.03; Al(s) -1.27 4.29 -0.07; Rh(s) -3.68 -0.04 -0.15; Al(s) -3.70 -2.69 0.00; Rh(s) -1.28 -3.65 -0.14"}}, "notes": ["Whatever has over nine atoms other than H is in a wider cell than the rest. Each energy is taken against its own cell's clean slab."], "run_times": ["a search for a fragment's poses with the learned potential PET-MAD (136 atoms): 2,470 s on 16 vCPUs (Intel Xeon).", "a search for a step's saddles with the learned potential PET-MAD (136 atoms): 2,844 s on 16 vCPUs (Intel Xeon).", "rev-vdW-DF2 search for a saddle and its ends in our DFT code, with the learned potential PET-MAD choosing the steps, 2 runs (136 atoms): 1,079 to 7,220 s each on 16 vCPUs (AMD EPYC, Intel Xeon).", "rev-vdW-DF2 relaxation of a slab in our DFT code (112 atoms): 67 s on 16 vCPUs (AMD EPYC).", "rev-vdW-DF2 single point on a slab in our DFT code, with a search for lower electronic states, 3 runs (112 to 136 atoms): 44 to 496 s each on 16 vCPUs (AMD EPYC).", "r²SCAN+rVV10 single point on a slab in our DFT code, with a search for lower electronic states, 2 runs (112 to 136 atoms): 205 to 207 s each on 16 vCPUs (AMD EPYC).", "optB88-vdW single point on a slab in our DFT code, with a search for lower electronic states, 2 runs (112 to 136 atoms): 58 to 62 s each on 16 vCPUs (AMD EPYC).", "RPBE single point on a slab in our DFT code, with a search for lower electronic states, 2 runs (112 to 136 atoms): 33 to 45 s each on 16 vCPUs (AMD EPYC).", "searches for saddles and their ends with a learned potential, and not DFT (136 atoms): 35 s on one shared H100.", "rev-vdW-DF2 force constants of an adsorbate by finite differences in our DFT code, 4 runs (136 atoms): 968 to 3,030 s each on 16 vCPUs (AMD EPYC, Intel Xeon)."]}